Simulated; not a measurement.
{"formula": "CaCo4As12", "space_group": "Im-3", "property": "orbital make-up of the electronic states", "method": {"name": "r²SCAN, with Löwdin's projections of the states", "program": "our DFT code", "known_error": "In our tests on 61 crystals, our DFT code and VASP agreed within 0.05 eV on a centre and 1 point on a share nine times in ten, but another choice of orbitals often changes a share by 10 to 60% of itself, and typically moves a centre by 0.1 eV, or by 0.3 for an early metal's d and 0.7 for a metal's p."}, "notes": ["Our DFT code projects the states on free atoms' orbitals, made orthogonal by Löwdin's method, and our own script averages over energy, so counts and shares are approximate.", "A shell's centre is the mean energy of the middle 80% of its filled states, over all its element's atoms, and its marks are the means around their 10% and 90% points. Its count includes its share of the bonds, so a formally empty shell has one too.", "Energies are from the Fermi level, and states are counted down to −12 eV, or −17 for As 4s and As 4p. A shell may have gaps between its marks, so its centre is a mean and needn't be a level. Weight in a distant band can pull a mark far out, and the centre too.", "Densities of states are of both spins, and are converged to about 5%, except beside narrow peaks and in dips. Those at the Fermi level are averaged over about 0.1 eV, so beside a steep edge they take in its tail.", "The rest of the states lies in shells that aren't named, such as most elements' outer s, or in no orbital, as between the atoms. Most metals' empty p shells aren't projected on, so their neighbours' counts and shares take in part of that weight.", "The empty d shell of Ca is projected on for the shares, and not for the counts.", "The d shell of Ca is wide enough to take in part of the neighbours' states, so its weight at the Fermi level can be too high.", "The remaining notes are on the crystal's structure and ground state.", "r²SCAN puts the magnetic metals Cr, Fe and Co too low in energy beside many of their compounds, so one that has been made can seem unstable, most of all where that element is among its competing phases."], "caution": "The crystal's structure or ground state is in some doubt; see the notes after the results.", "values": {"filled_shells": {"Co 3d": {"electrons_per_atom": 7.9, "centre_eV": -2.62, "lower_mark_eV": -4.6, "upper_mark_eV": -1.6}, "As 4s": {"electrons_per_atom": 1.7, "centre_eV": -11.74, "lower_mark_eV": -14.5, "upper_mark_eV": -6.5}, "As 4p": {"electrons_per_atom": 3.4, "centre_eV": -4.37, "lower_mark_eV": -8.9, "upper_mark_eV": -1.9}}, "states_at_the_fermi_level_per_eV_per_atom": 0.34, "mean_states_per_eV_per_atom_in_ranges_from_the_fermi_level": {"−1.5 to 0 eV": 0.16, "−0.3 to 0 eV": 0.27, "0 to 0.3 eV": 0.53, "0 to 1.5 eV": 0.57}, "shares_at_the_fermi_level_percent": {"As 4p": 40, "Co 3d": 38, "As 4s": 14, "Ca 3d": 3, "the rest": 6}, "states_at_the_fermi_level_per_eV_per_atom_of_its_element": {"Ca 3d": 0.17, "Co 3d": 0.55, "As 4s": 0.067, "As 4p": 0.19}}, "structure": {"cell": {"a": 8.306}, "sites": [["Ca", "2a", 0, 0, 0], ["Co", "8c", 0.25, 0.25, 0.25], ["As", "24g", 0, 0.1527, 0.344]], "relaxed_in": "r²SCAN", "starting_structure": "a guess, made by putting other elements into a known structure and scaling its cell"}, "ground_state": {"method": "r²SCAN", "program": "our DFT code", "energy_above_hull_meV_per_atom": 60, "magnetic_order": "ferromagnetic"}, "notes_on_the_results": {"notes": ["Within 1.5 eV of the Fermi level the density of states, per eV and atom and averaged over about 0.1 eV, is highest (0.84) at the lower end of that range. Within 1.5 eV of the Fermi level it is lowest (0.004) at −0.70 eV.", "The remaining notes are on the crystal's structure and ground state.", "DFT often gives a metal weak moments that the real one lacks, so this one's may not be real."]}, "run_times": {"this_property": ["Our DFT code, r²SCAN single point with density of states, 2 runs (17 atoms, 6×6×6 k-mesh, 11×11×11 k-mesh for the density of states, spin-polarised): 59 to 63 s each on 16 vCPUs (Intel Xeon).", "Of these, the runs added for the analysis of the shells (methods run: r²SCAN) used 17 vCPU-minutes.", "Of these, the runs added for the analysis of the Fermi level (methods run: r²SCAN) used 16 vCPU-minutes.", "A calculation may also rest on runs that weren't added for it."]}}